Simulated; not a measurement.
{"formula": "YCoRuP2", "space_group": "I-4m2", "property": "electric field gradients and quadrupole couplings", "method": {"name": "r²SCAN", "program": "dft", "known_error": "In our tests on 74 crystals, 83 quadrupole couplings of various elements lay typically 10% from the measured ones, and within 25% four times in five, though small ones can be far off."}, "notes": ["The gradients are for atoms at rest. Vzz is the tensor's principal value of largest size. A coupling is the size of eQVzz/h, for the isotope's tabulated quadrupole moment Q (Stone, IAEA, INDC(NDS)-0833, 2021).", "The remaining notes are on the crystal's structure and ground state.", "r²SCAN puts the magnetic metals Cr, Fe and Co too low in energy beside many of their compounds, so one that has been made can seem unstable, most of all where that element is among its competing phases."], "caution": "Some of these results are doubtful; see the notes after them.", "structure": {"cell": {"a": 3.87, "c": 9.698}, "sites": [["Y", "2a", 0, 0, 0], ["Co", "2c", 0, 0.5, 0.25], ["Ru", "2d", 0, 0.5, 0.75], ["P", "4e", 0, 0, 0.3776]], "relaxed_in": "r²SCAN", "starting_structure": "a calculated one from the Alexandria database"}, "values": {"sites": {"Y": {"Vzz_1e21_V_per_m2": -2.31, "asymmetry": 0.0}, "Co": {"Vzz_1e21_V_per_m2": -2.7, "asymmetry": 0.0, "Vzz_axis": "along c", "isotope": "59Co", "quadrupole_coupling_size_MHz": 27.4, "highest_NQR_line_MHz": 5.88}, "Ru": {"Vzz_1e21_V_per_m2": -0.82, "asymmetry": 0.0, "isotope": "101Ru", "quadrupole_coupling_size_MHz": 9.09, "highest_NQR_line_MHz": 2.73}, "P": {"Vzz_1e21_V_per_m2": 4.82, "asymmetry": 0.26}}}, "ground_state": {"method": "r²SCAN", "program": "dft", "energy_above_hull_meV_per_atom": 62, "magnetic_order": "none"}, "notes_on_the_results": {"notes": ["By Löwdin's projections, Co's d orbitals hold 8.03 electrons, and dxy + dx²−y² − (dxz + dyz)/2 − dz² is −0.16, with z along the axis of Vzz. These counts move charge from anions to cations, so they compare only between sites with like neighbours, and to about 0.03 electron. A positive imbalance makes Vzz more positive, but uneven p orbitals, which aren't counted, often outweigh it.", "At Y, Ru and P, a coarser mesh of k-points may change the gradient by up to a quarter, or by 0.04 × 10²¹ V/m² where it is small."]}, "run_times": {"this_property": ["r²SCAN single point with electric field gradients, 2 runs (5 atoms): 30 s (3,087 k-points) and 45 s (5,400 k-points) on 4 vCPUs (AMD EPYC).", "r²SCAN single point (5 atoms, 1,200 k-points): 18 s on 4 vCPUs (AMD EPYC).", "Together these used 6.2 vCPU-minutes."]}}